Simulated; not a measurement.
{"formula": "C6H4AgNO2", "space_group": "P2_1/c", "property": "electric field gradients and quadrupole couplings", "method": {"name": "r²SCAN+rVV10", "program": "dft", "known_error": "In our tests on 74 crystals, 83 quadrupole couplings of various elements lay typically 10% from the measured ones, and within 25% four times in five, though small ones can be far off."}, "notes": ["The gradients are for atoms at rest. Vzz is the tensor's principal value of largest size. A coupling is the size of eQVzz/h, for the isotope's tabulated quadrupole moment Q (Stone, IAEA, INDC(NDS)-0833, 2021). A site's number counts its element's sites in the structure's order.", "Our tests had no ²H, and no ¹⁴N in a molecule. Where water or a CH₃, NH₃ or NH₄ group turns, a measured coupling is an average, and can be far smaller.", "The remaining notes are on the crystal's structure and ground state.", "r²SCAN+rVV10 puts Cu's and Ag's filled d levels too high, so such a compound's gap is typically 0.6 to 1.1 eV too narrow, and can close."], "caution": "Some of these results are doubtful; see the notes after them.", "values": {"sites": {"Ag": {"Vzz_1e21_V_per_m2": -21.5, "asymmetry": 0.35}, "C1": {"Vzz_1e21_V_per_m2": 3.08, "asymmetry": 0.89}, "C2": {"Vzz_1e21_V_per_m2": 3.11, "asymmetry": 0.08}, "C3": {"Vzz_1e21_V_per_m2": 3.34, "asymmetry": 0.27}, "C4": {"Vzz_1e21_V_per_m2": 3.41, "asymmetry": 0.29}, "C5": {"Vzz_1e21_V_per_m2": 3.1, "asymmetry": 0.92}, "C6": {"Vzz_1e21_V_per_m2": 3.27, "asymmetry": 0.04}, "O1": {"Vzz_1e21_V_per_m2": 9.79, "asymmetry": 0.91, "isotope": "17O", "quadrupole_coupling_size_MHz": 6.06, "highest_NQR_line_MHz": 1.63}, "O2": {"Vzz_1e21_V_per_m2": -13.7, "asymmetry": 0.29, "isotope": "17O", "quadrupole_coupling_size_MHz": 8.5, "highest_NQR_line_MHz": 2.51}, "N": {"Vzz_1e21_V_per_m2": -6.05, "asymmetry": 0.21, "Vzz_axis": "at 59° to its shortest bond (to C)", "isotope": "14N", "quadrupole_coupling_size_MHz": 2.99, "highest_NQR_line_MHz": 2.4}, "H1": {"Vzz_1e21_V_per_m2": 2.66, "asymmetry": 0.09, "isotope": "2H", "quadrupole_coupling_size_MHz": 0.184, "highest_NQR_line_MHz": 0.142}, "H2": {"Vzz_1e21_V_per_m2": 2.87, "asymmetry": 0.04, "isotope": "2H", "quadrupole_coupling_size_MHz": 0.199, "highest_NQR_line_MHz": 0.151}, "H3": {"Vzz_1e21_V_per_m2": 2.73, "asymmetry": 0.06, "isotope": "2H", "quadrupole_coupling_size_MHz": 0.188, "highest_NQR_line_MHz": 0.144}, "H4": {"Vzz_1e21_V_per_m2": 2.85, "asymmetry": 0.03, "isotope": "2H", "quadrupole_coupling_size_MHz": 0.197, "highest_NQR_line_MHz": 0.149}}}, "structure": {"cell": {"a": 7.902, "b": 9.107, "c": 7.817, "beta": 94.86}, "sites": [["Ag", "4e", 0.2255, 0.17, 0.4363], ["C", "4e", 0.113, 0.6475, 0.8945], ["C", "4e", 0.1241, 0.7007, 0.4013], ["C", "4e", 0.2561, 0.635, 0.5024], ["C", "4e", 0.2722, 0.029, 0.0125], ["C", "4e", 0.3535, 0.6234, 0.082], ["C", "4e", 0.3716, 0.7258, 0.5961], ["O", "4e", 0.1991, 0.1, 0.8861], ["O", "4e", 0.3522, 0.0856, 0.1397], ["N", "4e", 0.2273, 0.5605, 0.9817], ["H", "4e", 0.0129, 0.5945, 0.8133], ["H", "4e", 0.0305, 0.6346, 0.3267], ["H", "4e", 0.4411, 0.5511, 0.1552], ["H", "4e", 0.4743, 0.6802, 0.6804]], "relaxed_in": "r²SCAN+rVV10", "starting_structure": "a measured one from the Crystallography Open Database"}, "ground_state": {"method": "r²SCAN+rVV10", "program": "dft", "energy_above_hull_meV_per_atom": 268, "magnetic_order": "none"}, "notes_on_the_results": {"notes": ["By Löwdin's projections, N's p orbital along the axis of Vzz holds 1.54 electrons, and the two across it 1.20 each on average. These counts move charge from anions to cations, so they compare only between sites with like neighbours, and to about 0.03 electron. In our tests such counts followed large changes of a gradient, but not always those of about 10%.", "Where the asymmetry is near 1, Vzz's sign and axis say little.", "The remaining notes are on the crystal's structure and ground state.", "Its volume ends 8% smaller and its cell's a ends 8% shorter than in the measured structure from which it began. The calculation leaves out thermal and zero-point expansion."]}, "run_times": {"this_property": ["r²SCAN+rVV10 single point with electric field gradients (56 atoms, 72 k-points): 24 s on 16 vCPUs (AMD EPYC).", "r²SCAN+rVV10 single point (56 atoms, 72 k-points): 39 s on 16 vCPUs (AMD EPYC).", "Together these used 17 vCPU-minutes."]}}